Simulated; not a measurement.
{"formula": "NaTlZnCl4", "space_group": "P2_1/m", "property": "spin–orbit splittings at the band edges", "method": {"name": "r²SCAN with spin–orbit coupling", "program": "dft", "known_error": "In our tests on 11 semiconductors with no atom heavier than tellurium, r²SCAN's split-off energies were typically 5% under the measured ones (in Carrier and Wei, arXiv:cond-mat/0403409), while its gaps are usually too narrow, and its spin splittings have had only one test against measurement (Sakano et al., arXiv:1205.3005)."}, "notes": ["The bands, and so the gap, were made self-consistent with spin–orbit coupling, with no atom moved.", "The crystal has an inversion, which with time reversal keeps every level twofold, so no band's spins are split.", "Coordinates of k are in the reciprocal axes of the conventional cell.", "The remaining notes are on the crystal's structure and ground state.", "Without spin–orbit coupling, the gap in r²SCAN+rVV10 of a halide of Tl or Pb is typically about 10% too narrow.", "With spin–orbit coupling a gap in r²SCAN+rVV10 is usually too narrow, so it needn't be nearer the real one than the gap without."], "structure": {"cell": {"a": 6.572, "b": 6.839, "c": 8.453, "beta": 108.01}, "sites": [["Na", "2e", 0.2236, 0.25, 0.0569], ["Tl", "2e", 0.2446, 0.25, 0.5606], ["Zn", "2e", 0.7748, 0.25, 0.178], ["Cl", "2e", 0.551, 0.25, 0.9171], ["Cl", "2e", 0.5897, 0.25, 0.3622], ["Cl", "4f", -0.0069, 0.4954, 0.7785]], "relaxed_in": "r²SCAN+rVV10", "starting_structure": "a calculated one from the Alexandria database"}, "values": {"r²SCAN_gap_without_the_coupling_eV": 4.64, "r²SCAN_gap_with_the_coupling_eV": 4.29, "valence_top_at": "near k = (0, 0.29, 0.5)", "conduction_bottom_at": "near k = (0.5, 0.33, 0)", "valence_spin_splitting_meV": 0, "valence_spin_splitting_coefficient_α_eV_Å": 0, "conduction_spin_splitting_meV": 0, "conduction_spin_splitting_coefficient_α_eV_Å": 0}, "ground_state": {"method": "r²SCAN+rVV10", "program": "dft", "energy_above_hull_meV_per_atom": 20, "magnetic_order": "none"}, "notes_on_the_results": {"notes": ["Without the coupling, neither edge is a threefold level that lies clear of the other bands, so no split-off energy is given."]}, "run_times": {"this_property": ["r²SCAN single point (14 atoms, 24 k-points): 26 s on 4 vCPUs (Intel Xeon).", "r²SCAN single point (14 atoms, 120 k-points): 12 s on 16 vCPUs (Intel Xeon).", "r²SCAN single point with band energies, 2 runs (14 atoms, 24 k-points): 21 s (bands at 57 k-points) and 51 s (bands at 86 k-points) on 16 vCPUs (Intel Xeon).", "r²SCAN single point with band energies (14 atoms, 24 k-points, bands at 10 k-points): 13 s on 4 vCPUs (Intel Xeon).", "r²SCAN+SOC single point with band energies (14 atoms, 24 k-points, with a search for the band edges over many further k-points): 16 s on 16 vCPUs (Intel Xeon).", "Together these used 29 vCPU-minutes."]}}